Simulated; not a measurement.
{"material": "amorphous Ti₂Y₂O₇ on Ge", "family": "amorphous insulators on silicon, germanium and other cubic channels", "design": {"channel": "Ge", "host": "Ti", "guest": "Y", "share": 0.5, "nitrogen": 0}, "what": "one periodic stack of amorphous Ti₂Y₂O₇ and Ge(001), with two interfaces", "formula": "Ti22Y22Ge88O93", "method": "A stack is periodic, with two abrupt interfaces on Ge(001), and has no native oxide, interlayer, hydrogen or fixed charge. The insulator has just enough extra anions to take the electrons of the faces' cut bonds. The insulator was melted and quenched between the faces by the learned potential PET-MAD, with every mass set to 25 u, under restraints that keep the channel whole, its back bonds free of anions, the anions apart and the film unpolarised. Then r²SCAN relaxed it for up to about eight steps at one k-point, with the channel's inner planes held, and lined up the two sides by the potentials at their atoms. The insulator's edges are medians over 6 cells of the glass alone, which PET-MAD quenched and r²SCAN relaxed. They are from PBE0 with 1/ε∞ of exact exchange, in one snapshot of PET-MAD's zero-point and 300 K vibrations. The channel's edges are HSE06's at r²SCAN's lattice, with the valence edge raised as spin–orbit coupling raises r²SCAN's. The code is our DFT code, but for the channel's lattice and spin–orbit shift and the glass's ε∞, which are VASP's.", "check_against_measurements": {"summary": "This method failed its check, against internal photoemission from one group on 12 channels and photoemission from seven groups on silicon. Between channels, a change in the insulator's conduction edge over the channel's valence edge was 0.68 eV off (root mean square), where 0.5 was allowed and predicting no change gives 0.70. A change of insulator was 0.69 eV off for electrons, against 0.64, and 0.87 for holes, against 0.92. Without silica, both were about twice as far off as predicting no change. Against internal photoemission, the conduction edges of insulators other than silica lay 0.5 eV too low on silicon, on average, and 0.5 eV too high on germanium. Barriers for holes were 0.7 eV too high on average, and Al₂O₃'s and HfO₂'s on silicon 0.9 to 2.3 eV too high. Nine of the alloy channels weren't compared, SiGe among them. The channel's gap, which the barrier for electrons subtracts, is unchecked, as are the density, the permittivity and the bonds.", "properties": {}}, "caveats": ["The potential feels no long-range field, and it sets where the ions near the interface end up, and so the interface's dipole. Melting eight pairs again in r²SCAN moved their mean barriers by up to 0.7 eV, and the standard errors leave that out.", "A stack has a gap if r²SCAN gives it over 0.3 eV at its one k-point. The others are averaged in, and the mean is unsound if they are the majority.", "By our own rule, a cell is partly crystallised if its cations' strongest Bragg peak is over half a perfect crystal's. Glassy ones have 0.15 to 0.4 of it, and some lie between.", "The hybrid's gaps of these glasses can miss those of real films by about 2 eV either way. Silica's is 9.9 eV against a measured 8.9 (Afanas'ev and Stesmans, 2000)."], "this_stack": {"electron_barrier_ev": 1.842, "hole_barrier_ev": 2.762, "r2scan_gap_at_one_k_point_ev": 0.959}, "mean_of_all_stacks": {"electron_barrier_ev": 1.847, "hole_barrier_ev": 2.757, "percent_with_a_gap": 100.0}, "partly_crystallised": false, "strongest_bragg_peak_of_the_cations": 0.27, "mean_atom_of_the_channel_faces": {"bonds_to_insulator_anions": 2.0, "bonds_to_insulator_cations": 0.0, "bonds_along_the_face": 0.0, "share_with_under_four_bonds": 0.0}, "largest_force_left_ev_angstrom": 0.466, "quench_ps": 13.8, "structure_from_learned_potential": {"lattice_angstrom": [[11.361, 0.0, 0.0], [0.0, 11.361, 0.0], [0.0, 0.0, 31.01]], "sites_fractional": [["Ge", 0.9737, 0.9926, 0.4626], ["Ge", 0.2895, 0.2737, 0.4582], ["Ge", 0.9966, 0.4649, 0.4606], ["Ge", 0.2688, 0.7855, 0.459], ["Ge", 0.4889, 0.9932, 0.4529], ["Ge", 0.7555, 0.282, 0.473], ["Ge", 0.492, 0.4981, 0.449], ["Ge", 0.7915, 0.7554, 0.461], ["Ge", 0.1295, 0.359, 0.4131], ["Ge", 0.3793, 0.1296, 0.4087], ["Ge", 0.1204, 0.8887, 0.4148], ["Ge", 0.3704, 0.638, 0.4113], ["Ge", 0.6309, 0.371, 0.4132], ["Ge", 0.8602, 0.1342, 0.4197], ["Ge", 0.6357, 0.8675, 0.4161], ["Ge", 0.8943, 0.6167, 0.4135], ["Ge", 0.9941, 0.2429, 0.3689], ["Ge", 0.2477, 0.0035, 0.3666], ["Ge", 0.0069, 0.7531, 0.3677], ["Ge", 0.2464, 0.5008, 0.3683], ["Ge", 0.5068, 0.2525, 0.3653], ["Ge", 0.7499, 0.0028, 0.3695], ["Ge", 0.5047, 0.7542, 0.3672], ["Ge", 0.7539, 0.5021, 0.3683], ["Ge", 0.125, 0.125, 0.3206], ["Ge", 0.375, 0.375, 0.3206], ["Ge", 0.125, 0.625, 0.3206], ["Ge", 0.375, 0.875, 0.3206], ["Ge", 0.625, 0.125, 0.3206], ["Ge", 0.875, 0.375, 0.3206], ["Ge", 0.625, 0.625, 0.3206], ["Ge", 0.875, 0.875, 0.3206], ["Ge", 0.0, 0.0, 0.2748], ["Ge", 0.25, 0.25, 0.2748], ["Ge", 0.0, 0.5, 0.2748], ["Ge", 0.25, 0.75, 0.2748], ["Ge", 0.5, 0.0, 0.2748], ["Ge", 0.75, 0.25, 0.2748], ["Ge", 0.5, 0.5, 0.2748], ["Ge", 0.75, 0.75, 0.2748], ["Ge", 0.125, 0.375, 0.229], ["Ge", 0.375, 0.125, 0.229], ["Ge", 0.125, 0.875, 0.229], ["Ge", 0.375, 0.625, 0.229], ["Ge", 0.625, 0.375, 0.229], ["Ge", 0.875, 0.125, 0.229], ["Ge", 0.625, 0.875, 0.229], ["Ge", 0.875, 0.625, 0.229], ["Ge", 0.0, 0.25, 0.1832], ["Ge", 0.25, 0.0, 0.1832], ["Ge", 0.0, 0.75, 0.1832], ["Ge", 0.25, 0.5, 0.1832], ["Ge", 0.5, 0.25, 0.1832], ["Ge", 0.75, 0.0, 0.1832], ["Ge", 0.5, 0.75, 0.1832], ["Ge", 0.75, 0.5, 0.1832], ["Ge", 0.125, 0.125, 0.1374], ["Ge", 0.375, 0.375, 0.1374], ["Ge", 0.125, 0.625, 0.1374], ["Ge", 0.375, 0.875, 0.1374], ["Ge", 0.625, 0.125, 0.1374], ["Ge", 0.875, 0.375, 0.1374], ["Ge", 0.625, 0.625, 0.1374], ["Ge", 0.875, 0.875, 0.1374], ["Ge", 0.0032, 0.996, 0.0901], ["Ge", 0.248, 0.2521, 0.0906], ["Ge", 0.9994, 0.5027, 0.087], ["Ge", 0.247, 0.7529, 0.0898], ["Ge", 0.5004, 0.0039, 0.0885], ["Ge", 0.7541, 0.2468, 0.0894], ["Ge", 0.5026, 0.4999, 0.0919], ["Ge", 0.7531, 0.7506, 0.0901], ["Ge", 0.1251, 0.3713, 0.0407], ["Ge", 0.3712, 0.1304, 0.0436], ["Ge", 0.1277, 0.8776, 0.0409], ["Ge", 0.3786, 0.629, 0.0474], ["Ge", 0.6338, 0.3808, 0.0461], ["Ge", 0.8848, 0.1232, 0.0429], ["Ge", 0.6397, 0.8861, 0.0432], ["Ge", 0.8778, 0.6353, 0.0401], ["Ge", 0.0242, 0.2225, 0.9939], ["Ge", 0.2401, 0.0183, 0.9944], ["Ge", 0.9921, 0.77, 0.9907], ["Ge", 0.2774, 0.4832, 0.9994], ["Ge", 0.49, 0.2743, 0.0028], ["Ge", 0.7871, 0.9817, 0.9921], ["Ge", 0.5216, 0.7464, 0.0029], ["Ge", 0.7332, 0.5225, 0.9967], ["O", 0.9316, 0.2809, 0.8295], ["O", 0.7861, 0.8022, 0.8786], ["O", 0.2032, 0.7568, 0.509], ["Ti", 0.3937, 0.5668, 0.834], ["Y", 0.6223, 0.5389, 0.7453], ["O", 0.2628, 0.5548, 0.949], ["O", 0.3732, 0.6805, 0.8786], ["O", 0.7135, 0.1363, 0.773], ["O", 0.1359, 0.7422, 0.6366], ["O", 0.6995, 0.2562, 0.8893], ["O", 0.0639, 0.503, 0.5102], ["Ti", 0.8706, 0.481, 0.6635], ["O", 0.9498, 0.5441, 0.6198], ["O", 0.4875, 0.6736, 0.5521], ["Y", 0.1466, 0.5476, 0.6479], ["Y", 0.4506, 0.3985, 0.6539], ["Y", 0.0215, 0.641, 0.7531], ["O", 0.593, 0.5532, 0.4874], ["Y", 0.9044, 0.5521, 0.5527], ["O", 0.1993, 0.6184, 0.7201], ["O", 0.3014, 0.9623, 0.9486], ["O", 0.7119, 0.8569, 0.6769], ["O", 0.027, 0.456, 0.7837], ["O", 0.4257, 0.0452, 0.5819], ["Y", 0.2998, 0.9909, 0.6299], ["Y", 0.5493, 0.0571, 0.8085], ["Ti", 0.2104, 0.2771, 0.6305], ["O", 0.3792, 0.2036, 0.664], ["O", 0.7436, 0.0333, 0.8499], ["O", 0.4822, 0.9861, 0.6687], ["Y", 0.8751, 0.374, 0.9013], ["Y", 0.4702, 0.2099, 0.5514], ["O", 0.6911, 0.2508, 0.5229], ["O", 0.0139, 0.6937, 0.8324], ["Y", 0.2548, 0.4308, 0.5452], ["Y", 0.1224, 0.3654, 0.8342], ["O", 0.4719, 0.7742, 0.9501], ["Y", 0.1473, 0.6245, 0.8943], ["O", 0.7501, 0.6987, 0.5987], ["O", 0.8343, 0.559, 0.7652], ["O", 0.606, 0.6165, 0.9838], ["Ti", 0.5089, 0.1416, 0.6899], ["O", 0.7926, 0.4766, 0.843], ["O", 0.3491, 0.5957, 0.6532], ["Y", 0.4534, 0.578, 0.9331], ["O", 0.9668, 0.9618, 0.8473], ["O", 0.0509, 0.1288, 0.7573], ["Y", 0.7984, 0.0334, 0.6455], ["O", 0.5551, 0.6842, 0.7021], ["O", 0.4062, 0.3967, 0.9792], ["O", 0.0038, 0.4912, 0.6979], ["O", 0.5132, 0.0545, 0.8858], ["O", 0.1295, 0.8301, 0.7726], ["O", 0.3679, 0.807, 0.7076], ["O", 0.9533, 0.2591, 0.9472], ["Ti", 0.8392, 0.8488, 0.7184], ["O", 0.3872, 0.6789, 0.7814], ["O", 0.7392, 0.5683, 0.6803], ["O", 0.5245, 0.7784, 0.63], ["Ti", 0.7939, 0.8097, 0.5576], ["Ti", 0.1664, 0.7549, 0.5667], ["O", 0.3299, 0.8192, 0.5889], ["Y", 0.3881, 0.878, 0.8959], ["O", 0.5169, 0.0614, 0.502], ["Ti", 0.7381, 0.295, 0.5886], ["O", 0.732, 0.456, 0.5635], ["O", 0.8736, 0.2965, 0.7382], ["O", 0.3426, 0.3298, 0.5975], ["Ti", 0.2671, 0.8885, 0.7454], ["O", 0.7737, 0.4783, 0.9461], ["Ti", 0.6454, 0.6639, 0.6432], ["O", 0.57, 0.3144, 0.7062], ["O", 0.3613, 0.9418, 0.7839], ["O", 0.2846, 0.2456, 0.5136], ["O", 0.0474, 0.7073, 0.945], ["O", 0.871, 0.3899, 0.4852], ["O", 0.2047, 0.989, 0.702], ["O", 0.4936, 0.2351, 0.8201], ["Ti", 0.5425, 0.8523, 0.6941], ["O", 0.6959, 0.3722, 0.7754], ["O", 0.5182, 0.8641, 0.839], ["O", 0.8785, 0.8762, 0.4832], ["Ti", 0.7179, 0.2459, 0.7318], ["Y", 0.0912, 0.3279, 0.7292], ["Ti", 0.0577, 0.0638, 0.704], ["Y", 0.0202, 0.073, 0.5764], ["O", 0.4882, 0.4718, 0.7969], ["O", 0.5927, 0.2659, 0.6056], ["O", 0.8872, 0.0018, 0.719], ["O", 0.081, 0.1993, 0.6754], ["O", 0.7949, 0.6849, 0.5129], ["O", 0.8076, 0.3506, 0.6409], ["Y", 0.6067, 0.3715, 0.8428], ["Y", 0.8922, 0.1082, 0.7994], ["O", 0.1928, 0.8312, 0.867], ["O", 0.4724, 0.4235, 0.5434], ["O", 0.3612, 0.4171, 0.4668], ["O", 0.8927, 0.8819, 0.9689], ["O", 0.6826, 0.1343, 0.6857], ["Y", 0.41, 0.3133, 0.7639], ["Ti", 0.5809, 0.5292, 0.5475], ["O", 0.2299, 0.3836, 0.6772], ["O", 0.4689, 0.1285, 0.7441], ["O", 0.8385, 0.1611, 0.5929], ["O", 0.3898, 0.8794, 0.4771], ["Ti", 0.8289, 0.9458, 0.8852], ["Ti", 0.3556, 0.6315, 0.7151], ["Y", 0.8034, 0.6735, 0.8272], ["O", 0.2491, 0.5117, 0.8391], ["O", 0.9472, 0.7717, 0.6856], ["Ti", 0.5105, 0.7888, 0.7904], ["O", 0.4299, 0.4888, 0.7194], ["O", 0.488, 0.485, 0.8775], ["O", 0.0278, 0.0625, 0.5075], ["Ti", 0.6267, 0.1304, 0.9134], ["O", 0.0446, 0.4633, 0.8872], ["O", 0.6279, 0.6776, 0.7963], ["Ti", 0.4058, 0.6792, 0.6039], ["Y", 0.4799, 0.8942, 0.5468], ["O", 0.1372, 0.1261, 0.9758], ["O", 0.1254, 0.381, 0.5981], ["O", 0.2483, 0.6057, 0.5786], ["Ti", 0.0074, 0.8292, 0.6283], ["O", 0.2265, 0.3085, 0.7779], ["O", 0.8786, 0.9128, 0.5912], ["O", 0.6693, 0.8885, 0.5462], ["O", 0.8661, 0.7876, 0.7702], ["O", 0.7449, 0.0236, 0.9377], ["Ti", 0.8605, 0.4123, 0.7906], ["O", 0.9978, 0.9891, 0.6492], ["O", 0.5803, 0.8935, 0.7504], ["O", 0.1252, 0.9092, 0.5863], ["Ti", 0.0768, 0.8414, 0.8304], ["O", 0.0016, 0.7265, 0.5689], ["O", 0.5537, 0.5505, 0.6174], ["O", 0.5588, 0.1953, 0.9613], ["O", 0.1874, 0.1325, 0.604]]}, "structure_after_r2scan": {"lattice_angstrom": [[11.361, 0.0, 0.0], [0.0, 11.361, 0.0], [0.0, 0.0, 31.01]], "sites_fractional": [["Ge", 0.9765, 0.9944, 0.462], ["Ge", 0.2829, 0.2712, 0.457], ["Ge", 0.9995, 0.4695, 0.4587], ["Ge", 0.2621, 0.7791, 0.4605], ["Ge", 0.4846, 0.9885, 0.4556], ["Ge", 0.7653, 0.2836, 0.4653], ["Ge", 0.4827, 0.4932, 0.4495], ["Ge", 0.787, 0.7635, 0.4612], ["Ge", 0.1285, 0.3607, 0.4114], ["Ge", 0.3804, 0.127, 0.4101], ["Ge", 0.1206, 0.8874, 0.4157], ["Ge", 0.3669, 0.6365, 0.4122], ["Ge", 0.6262, 0.3742, 0.4125], ["Ge", 0.8682, 0.134, 0.4174], ["Ge", 0.6317, 0.8697, 0.4166], ["Ge", 0.8914, 0.6222, 0.4149], ["Ge", 0.9955, 0.2442, 0.3666], ["Ge", 0.2479, 0.0024, 0.3667], ["Ge", 0.0061, 0.7536, 0.3675], ["Ge", 0.2475, 0.5011, 0.3672], ["Ge", 0.5058, 0.2509, 0.3651], ["Ge", 0.7499, 0.0026, 0.3689], ["Ge", 0.5019, 0.7531, 0.3673], ["Ge", 0.7538, 0.5032, 0.3681], ["Ge", 0.125, 0.125, 0.3206], ["Ge", 0.375, 0.375, 0.3206], ["Ge", 0.125, 0.625, 0.3206], ["Ge", 0.375, 0.875, 0.3206], ["Ge", 0.625, 0.125, 0.3206], ["Ge", 0.875, 0.375, 0.3206], ["Ge", 0.625, 0.625, 0.3206], ["Ge", 0.875, 0.875, 0.3206], ["Ge", 0.0, 0.0, 0.2748], ["Ge", 0.25, 0.25, 0.2748], ["Ge", 0.0, 0.5, 0.2748], ["Ge", 0.25, 0.75, 0.2748], ["Ge", 0.5, 0.0, 0.2748], ["Ge", 0.75, 0.25, 0.2748], ["Ge", 0.5, 0.5, 0.2748], ["Ge", 0.75, 0.75, 0.2748], ["Ge", 0.125, 0.375, 0.229], ["Ge", 0.375, 0.125, 0.229], ["Ge", 0.125, 0.875, 0.229], ["Ge", 0.375, 0.625, 0.229], ["Ge", 0.625, 0.375, 0.229], ["Ge", 0.875, 0.125, 0.229], ["Ge", 0.625, 0.875, 0.229], ["Ge", 0.875, 0.625, 0.229], ["Ge", 0.0, 0.25, 0.1832], ["Ge", 0.25, 0.0, 0.1832], ["Ge", 0.0, 0.75, 0.1832], ["Ge", 0.25, 0.5, 0.1832], ["Ge", 0.5, 0.25, 0.1832], ["Ge", 0.75, 0.0, 0.1832], ["Ge", 0.5, 0.75, 0.1832], ["Ge", 0.75, 0.5, 0.1832], ["Ge", 0.125, 0.125, 0.1374], ["Ge", 0.375, 0.375, 0.1374], ["Ge", 0.125, 0.625, 0.1374], ["Ge", 0.375, 0.875, 0.1374], ["Ge", 0.625, 0.125, 0.1374], ["Ge", 0.875, 0.375, 0.1374], ["Ge", 0.625, 0.625, 0.1374], ["Ge", 0.875, 0.875, 0.1374], ["Ge", 0.0022, 0.9951, 0.0909], ["Ge", 0.2473, 0.2501, 0.0914], ["Ge", 0.9987, 0.501, 0.0887], ["Ge", 0.2475, 0.7512, 0.0909], ["Ge", 0.5, 0.0027, 0.0897], ["Ge", 0.7532, 0.2462, 0.0906], ["Ge", 0.5025, 0.4989, 0.0926], ["Ge", 0.7516, 0.7501, 0.0909], ["Ge", 0.1203, 0.3676, 0.0424], ["Ge", 0.367, 0.1237, 0.0449], ["Ge", 0.1253, 0.8734, 0.0426], ["Ge", 0.3752, 0.6241, 0.048], ["Ge", 0.6304, 0.376, 0.0469], ["Ge", 0.8795, 0.1196, 0.0441], ["Ge", 0.6342, 0.8821, 0.0436], ["Ge", 0.8728, 0.6285, 0.0423], ["Ge", 0.0182, 0.2192, 0.9963], ["Ge", 0.233, 0.014, 0.996], ["Ge", 0.9885, 0.7613, 0.9955], ["Ge", 0.274, 0.4755, 0.0022], ["Ge", 0.4858, 0.2664, 0.0059], ["Ge", 0.7842, 0.9746, 0.9944], ["Ge", 0.5169, 0.7398, 0.0046], ["Ge", 0.7276, 0.5179, 0.9986], ["O", 0.9129, 0.27, 0.8314], ["O", 0.7681, 0.7897, 0.8801], ["O", 0.2066, 0.7521, 0.5123], ["Ti", 0.3811, 0.5502, 0.8375], ["Y", 0.6049, 0.5184, 0.7484], ["O", 0.2551, 0.5417, 0.9513], ["O", 0.3636, 0.6683, 0.8813], ["O", 0.6979, 0.1133, 0.7735], ["O", 0.1118, 0.7228, 0.6372], ["O", 0.6864, 0.2416, 0.8927], ["O", 0.0599, 0.4919, 0.5108], ["Ti", 0.8517, 0.4548, 0.6565], ["O", 0.9307, 0.5315, 0.6153], ["O", 0.4714, 0.6586, 0.5565], ["Y", 0.1238, 0.5321, 0.6476], ["Y", 0.4136, 0.3853, 0.6606], ["Y", 0.9867, 0.6276, 0.7513], ["O", 0.5747, 0.5453, 0.4909], ["Y", 0.8863, 0.5408, 0.5481], ["O", 0.1691, 0.5944, 0.7231], ["O", 0.2877, 0.9545, 0.9495], ["O", 0.6953, 0.8654, 0.6801], ["O", 0.0042, 0.4431, 0.7833], ["O", 0.3976, 0.0224, 0.5835], ["Y", 0.2789, 0.9748, 0.634], ["Y", 0.5381, 0.038, 0.8111], ["Ti", 0.1865, 0.2602, 0.631], ["O", 0.3613, 0.1831, 0.6654], ["O", 0.7273, 0.0216, 0.8514], ["O", 0.4721, 0.9691, 0.669], ["Y", 0.861, 0.3623, 0.9029], ["Y", 0.4357, 0.1875, 0.5545], ["O", 0.7196, 0.2367, 0.5159], ["O", 0.9858, 0.678, 0.8313], ["Y", 0.2366, 0.4163, 0.546], ["Y", 0.1027, 0.357, 0.8345], ["O", 0.4638, 0.7674, 0.9522], ["Y", 0.1351, 0.6102, 0.8979], ["O", 0.7278, 0.6751, 0.6028], ["O", 0.8085, 0.5414, 0.767], ["O", 0.6013, 0.6116, 0.9855], ["Ti", 0.4894, 0.1257, 0.6934], ["O", 0.7729, 0.4614, 0.8446], ["O", 0.3252, 0.5831, 0.6581], ["Y", 0.4459, 0.5705, 0.9356], ["O", 0.9512, 0.9461, 0.8475], ["O", 0.0484, 0.1313, 0.7608], ["Y", 0.7069, 0.0218, 0.6264], ["O", 0.5617, 0.6674, 0.7049], ["O", 0.4005, 0.3873, 0.9823], ["O", 0.9777, 0.4688, 0.6944], ["O", 0.5027, 0.0376, 0.8898], ["O", 0.1086, 0.8126, 0.7736], ["O", 0.3531, 0.7843, 0.7134], ["O", 0.9428, 0.2533, 0.9504], ["Ti", 0.8244, 0.8504, 0.7201], ["O", 0.3633, 0.6583, 0.7851], ["O", 0.7161, 0.5238, 0.679], ["O", 0.506, 0.7513, 0.6363], ["Ti", 0.7626, 0.793, 0.5665], ["Ti", 0.1436, 0.7397, 0.5686], ["O", 0.3129, 0.8027, 0.5951], ["Y", 0.3755, 0.8649, 0.8979], ["O", 0.5061, 0.0476, 0.5069], ["Ti", 0.7327, 0.2646, 0.5778], ["O", 0.7117, 0.4424, 0.5608], ["O", 0.8561, 0.2734, 0.7407], ["O", 0.3226, 0.3139, 0.5995], ["Ti", 0.2488, 0.8712, 0.7487], ["O", 0.7648, 0.4708, 0.9481], ["Ti", 0.6195, 0.6282, 0.6468], ["O", 0.5435, 0.2941, 0.7089], ["O", 0.3379, 0.9218, 0.7894], ["O", 0.2695, 0.2377, 0.5121], ["O", 0.0418, 0.6945, 0.9503], ["O", 0.8671, 0.4006, 0.4808], ["O", 0.1932, 0.9766, 0.7062], ["O", 0.4808, 0.2145, 0.8239], ["Ti", 0.5335, 0.8343, 0.6953], ["O", 0.6777, 0.3491, 0.7775], ["O", 0.5035, 0.8503, 0.8409], ["O", 0.8725, 0.8847, 0.48], ["Ti", 0.7018, 0.2242, 0.733], ["Y", 0.0772, 0.3194, 0.73], ["Ti", 0.0463, 0.0548, 0.7089], ["Y", 0.0038, 0.053, 0.5781], ["O", 0.4722, 0.4514, 0.8007], ["O", 0.602, 0.1927, 0.5961], ["O", 0.8947, 0.9888, 0.7337], ["O", 0.0683, 0.1871, 0.6771], ["O", 0.7717, 0.6999, 0.5147], ["O", 0.8014, 0.3251, 0.6299], ["Y", 0.5923, 0.3541, 0.8458], ["Y", 0.8819, 0.0938, 0.7984], ["O", 0.17, 0.8047, 0.8689], ["O", 0.4603, 0.3956, 0.5448], ["O", 0.3525, 0.4133, 0.4675], ["O", 0.8891, 0.8724, 0.9742], ["O", 0.6649, 0.1205, 0.6855], ["Y", 0.3953, 0.2934, 0.7684], ["Ti", 0.5618, 0.5087, 0.5492], ["O", 0.2146, 0.37, 0.6772], ["O", 0.4478, 0.1069, 0.7473], ["O", 0.8263, 0.1318, 0.5878], ["O", 0.3872, 0.8699, 0.4768], ["Ti", 0.8145, 0.9327, 0.885], ["Ti", 0.3239, 0.6137, 0.7203], ["Y", 0.7797, 0.6583, 0.8284], ["O", 0.238, 0.4938, 0.846], ["O", 0.9273, 0.7558, 0.6896], ["Ti", 0.4867, 0.772, 0.7928], ["O", 0.4082, 0.4764, 0.7243], ["O", 0.4815, 0.4741, 0.8809], ["O", 0.0245, 0.0555, 0.5096], ["Ti", 0.6163, 0.1151, 0.9168], ["O", 0.0269, 0.4535, 0.8885], ["O", 0.6004, 0.6575, 0.8004], ["Ti", 0.3819, 0.6607, 0.607], ["Y", 0.4554, 0.8734, 0.5488], ["O", 0.1313, 0.1234, 0.9785], ["O", 0.105, 0.3643, 0.5984], ["O", 0.2323, 0.5885, 0.5812], ["Ti", 0.9873, 0.8227, 0.635], ["O", 0.2127, 0.3076, 0.7793], ["O", 0.8606, 0.8887, 0.5973], ["O", 0.6415, 0.8921, 0.5699], ["O", 0.8308, 0.7718, 0.7693], ["O", 0.7401, 0.0115, 0.9397], ["Ti", 0.8406, 0.3934, 0.7921], ["O", 0.9883, 0.9708, 0.6559], ["O", 0.5571, 0.8743, 0.7533], ["O", 0.1052, 0.8915, 0.5892], ["Ti", 0.0566, 0.8204, 0.8311], ["O", 0.9897, 0.7047, 0.5627], ["O", 0.5251, 0.5211, 0.6201], ["O", 0.551, 0.1806, 0.9652], ["O", 0.1703, 0.1154, 0.6048]]}, "definitions": "The barrier for holes is the channel's valence edge less the insulator's, and that for electrons is the insulator's conduction edge less the channel's. By our own rule, the glass's valence edge passes over one filled level for every 20 anions, which in oxides usually puts it 0.2 to 0.7 eV under the highest, and with nitrogen can put it further. Its conduction edge passes over up to as many empty levels that are spread over fewer than ten atoms.", "run_times": ["r²SCAN and HSE06 on the channel's crystal in our DFT code (8 atoms): 44 s on 16 vCPUs (Intel Xeon).", "melt, quench and vibrations of the glass with PET-MAD, 6 runs (99 atoms): 2,020 to 2,360 s each on 4 vCPUs (AMD EPYC).", "r²SCAN relaxation of the glass in our DFT code, 6 runs (99 atoms): 101 to 805 s each on 16 vCPUs (AMD EPYC, Intel Xeon).", "levels of the glass in our DFT code, once with HSE06 and twice with dielectric-dependent PBE0, 6 runs (99 atoms): 215 to 1,195 s each on 16 vCPUs (AMD EPYC, Intel Xeon).", "melt and quench of the insulator on the channel with PET-MAD, 10 runs (225 atoms): 624 to 1,137 s each on 16 vCPUs (AMD EPYC, Intel Xeon).", "r²SCAN relaxation of the stack in our DFT code, 10 runs (225 atoms): 252 to 705 s each on 16 vCPUs (AMD EPYC, Intel Xeon)."]}